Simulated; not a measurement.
{"formula": "VMo2Si6", "space_group": "C222", "property": "plasma frequency and Fermi velocity", "method": {"name": "r²SCAN", "program": "The DFT code and BoltzTraP2 26.3.1", "known_error": "In our tests on 28 metals, its plasma frequencies missed the measured ones by 13% in the median and were mostly too high, most of all in the magnets Fe and FeSn, at 1.7 and 2.6 times the measured."}, "notes": ["BoltzTraP2 interpolated the bands from 666 irreducible k-points. The sums over the Fermi surface are at 300 K, without spin–orbit coupling. The plasma frequency is Drude's, unscreened. All electrons are taken to have one mean free path λ, which isn't calculated. Correlations that make electrons heavier are left out.", "These are the figures of the magnetic order that is given, and can change much with that order."], "caution": "The crystal's structure or ground state is in some doubt; see the notes after the results.", "structure": {"cell": {"a": 4.579, "b": 7.955, "c": 6.448}, "sites": [["V", "2a", 0, 0, 0], ["Mo", "4k", 0.25, 0.25, 0.6662], ["Si", "4g", 0, 0.3389, 0], ["Si", "8l", 0.2473, 0.4194, 0.3286]], "relaxed_in": "r²SCAN", "starting_structure": "a calculated one from the Alexandria database"}, "values": {"plasma_frequency_eV": 1.93, "rms_fermi_velocity_1e5_m_per_s": 2.76, "resistivity_times_mean_free_path_1e-16_ohm_m2": 38.8, "lowest_plasma_frequency_eV": 1.48, "highest_plasma_frequency_eV": 2.56, "resistivity_times_mean_free_path_along_best_axis_1e-16_ohm_m2": 22.4, "resistivity_times_mean_free_path_along_worst_axis_1e-16_ohm_m2": 63.4}, "ground_state": {"method": "r²SCAN", "program": "dft", "energy_above_hull_meV_per_atom": 20, "magnetic_order": "antiferromagnetic", "kind_of_order_is_decided_in_this_method": false}, "notes_on_the_results": {"notes": ["The plasma frequency is 2.56 eV along c, 1.55 along b and 1.48 along a, with a root mean square of 1.93. On their own k-mesh, these sums have 0.24 states per eV and atom at the Fermi level.", "The resistivity times λ is 22.4 × 10⁻¹⁶ Ω m² along c, 59.3 along b and 63.4 along a, with a harmonic mean of 38.8.", "The remaining notes are on the crystal's structure and ground state.", "The magnetic order is undecided, since the lowest states are too close to rank with confidence. Only some starts reach its moments, and DFT often gives such a metal moments that the real one lacks, so this one's may not be real."]}, "run_times": {"this_property": ["r²SCAN single point with band energies, 5 runs (18 atoms, 384 k-points, spin-polarised): from 63 s (bands at 98 k-points) to 2.6 min (bands at 320 k-points) on 16 vCPUs, summing to 9.2 min.", "BoltzTraP2, band interpolation and Boltzmann transport, 3 runs (18 atoms, 10 bands): from 5 s (98 irreducible k-points) to 7 s (666 irreducible k-points) on 4 vCPUs (AMD EPYC), summing to 17 s.", "Together these used 2.5 vCPU-hours."]}}